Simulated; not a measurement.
{"formula": "LaRuZn4", "space_group": "Pmma", "property": "orbital make-up of the electronic states", "method": {"name": "r²SCAN, with Löwdin's projections of the states", "program": "our DFT code", "known_error": "In our tests on 61 crystals, our DFT code and VASP agreed within 0.05 eV on a centre and 1 point on a share nine times in ten, but another choice of orbitals often changes a share by 10 to 60% of itself, and typically moves a centre by 0.1 eV, or by 0.3 for an early metal's d and 0.7 for a metal's p."}, "notes": ["Our DFT code projects the states on free atoms' orbitals, made orthogonal by Löwdin's method, and our own script averages over energy, so counts and shares are approximate.", "A shell's centre is the mean energy of the middle 80% of its filled states, over all its element's atoms, and its marks are the means around their 10% and 90% points. Its count includes its share of the bonds, so a formally empty shell has one too.", "In our tests against measurement (in arXiv:1505.05245 and arXiv:2007.11150), r²SCAN put the d states of Zn and Cd 1.6 to 3.2 eV too high.", "Energies are from the Fermi level, and states are counted down to −12 eV, or −17 for La 5d and Zn 3d. A shell may have gaps between its marks, so its centre is a mean and needn't be a level. Weight in a distant band can pull a mark far out, and the centre too.", "Densities of states are of both spins, and are converged to about 5%, except beside narrow peaks and in dips. Those at the Fermi level are averaged over about 0.1 eV, so beside a steep edge they take in its tail.", "The d shell of La is wide enough to take in part of the neighbours' states, so its weight in the filled states and at the Fermi level can be too high.", "The f shell of La is empty in the free atom, so its count is mixed in from other states, and its weight in the filled states and at the Fermi level depends much on the projection."], "caution": "Some of these results are doubtful; see the notes after them.", "values": {"filled_shells": {"La 5d": {"electrons_per_atom": 2.8, "centre_eV": -2.29, "lower_mark_eV": -5.5, "upper_mark_eV": -0.4}, "La 4f": {"electrons_per_atom": 0.3, "centre_eV": -1.61, "lower_mark_eV": -3.9, "upper_mark_eV": -0.2}, "Ru 4d": {"electrons_per_atom": 7.9, "centre_eV": -2.21, "lower_mark_eV": -4.5, "upper_mark_eV": -0.8}, "Zn 3d": {"electrons_per_atom": 10.0, "centre_eV": -7.34, "lower_mark_eV": -7.8, "upper_mark_eV": -6.9}}, "states_at_the_fermi_level_per_eV_per_atom": 0.45, "mean_states_per_eV_per_atom_in_ranges_from_the_fermi_level": {"−1.5 to 0 eV": 0.52, "−0.3 to 0 eV": 0.43, "0 to 0.3 eV": 0.51, "0 to 1.5 eV": 0.47}, "shares_at_the_fermi_level_percent": {"La 5d": 25, "Ru 4d": 23, "La 4f": 5, "Zn 3d": 1, "the rest": 46}, "states_at_the_fermi_level_per_eV_per_atom_of_its_element": {"La 5d": 0.67, "La 4f": 0.12, "Ru 4d": 0.63, "Zn 3d": 0.009}}, "structure": {"cell": {"a": 7.934, "b": 4.108, "c": 6.731}, "sites": [["La", "2e", 0.25, 0, 0.4077], ["Ru", "2e", 0.25, 0, 0.7748], ["Zn", "2a", 0, 0, 0], ["Zn", "2f", 0.25, 0.5, 0.034], ["Zn", "4j", 0.0479, 0.5, 0.7214]], "relaxed_in": "r²SCAN", "starting_structure": "a calculated one from the Alexandria database"}, "ground_state": {"method": "r²SCAN", "program": "our DFT code", "energy_above_hull_meV_per_atom": 43, "magnetic_order": "none"}, "notes_on_the_results": {"notes": ["Within 1.5 eV of the Fermi level the density of states, per eV and atom and averaged over about 0.1 eV, is highest (0.75) at −1.45 eV. Within 1.5 eV of the Fermi level it is lowest (0.31) at the upper end of that range.", "The rest of the states lies in shells that aren't named, such as most elements' outer s, or in no orbital, as between the atoms. At the Fermi level it is so large that the named shells are a poor description. Most metals' empty p shells aren't projected on, so their neighbours' counts and shares take in part of that weight."]}, "run_times": {"this_property": ["Our DFT code, r²SCAN single point with density of states (12 atoms, 270 k-points, 1,440-point k-mesh for the density of states): 34 s on 16 vCPUs (AMD EPYC)."]}}